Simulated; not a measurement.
{"material": "amorphous Sb₃₉Ge₉Se₅₂", "family": "infrared chalcogenide glasses", "design": {"base": "Se", "second": "Sb", "second_percent": 39, "third": "Ge", "third_percent": 9, "fourth": null, "fourth_percent": 0}, "nominal_atomic_percent": {"Ge": 9.0, "Sb": 39.0, "Se": 52.0}, "method": "A learned potential (a NEP) cooled 6 melts of about 100 atoms (starting temperature 1200 K) at 0.7 K/ps, under 0.3 GPa, and another, PET-MAD, annealed them. r²SCAN+rVV10 then relaxed each glass's atoms and volume at 0 K. The melts were cooled under a load, which was chosen to bring six trial glasses near their measured densities. So fast a quench leaves more disorder than a real glass has, and the composition may really crystallise or unmix. VASP then calculated the cells in r²SCAN+rVV10 at one k-point, without spin. A cell counts as relaxed if no force is over 0.15 eV/Å. A learned potential proposes how the ions follow a strain or a field, and directions in which it slides are pinned. That can leave one cell's modulus a fifth too high. The moduli are Voigt's averages, an upper bound. Neighbours are counted within 0.4 Å of the sum of their covalent radii but not across four-membered rings, and their means are over the atoms. The mean bond length averages each kind of bond's median. The formation energy is from the elements' crystals and molecules, whose runs had their own cutoff and k-meshes, with no correction. The electrons' responses are plain r²SCAN's. The spectrum is of independent electrons on a finer mesh, with the empty bands raised by HSE06's shift. Tauc's line is fitted where α is 100,000 to 400,000 per cm. The index is at 1550 nm, from that spectrum alone. The index leaves out the defects' absorption, below the Tauc gap or under 0.25 eV in r²SCAN. A nearly gapless cell's index can be a fifth from the others'.", "check_against_measurements": {"summary": "Against measurements on chalcogenide films and glasses, this method's mean error, and its root-mean-square error in a change, were: density 3% low and 4% (32 cases, and 1 with no value); Young's modulus 14% low and 20% (32 cases); index 7% high and 11% (18 cases); dielectric constant κ 4% high and 24% (8 cases, and 2 with no value); Tauc gap 22% low and 29% (27 cases). Over amorphous materials of all sorts, they were 1% high and 2% for 50 bond lengths, and 1% high and 13% for 53 coordination numbers. Between like materials the Tauc gap did no better than predicting no change. There were too few cases to judge dielectric constant κ. No formation energy or thermal conductivity was compared.", "properties": {"density": {"bar": "met", "least_change_taken_as_resolved": "10%"}, "Young's modulus": {"bar": "missed, with an error in a change of 20%, against a bar of 13% and 44% for predicting no change", "least_change_taken_as_resolved": "22%"}, "refractive index": {"bar": "missed, with an error in a change of 11%, against a bar of 3.5% and 22% for predicting no change", "least_change_taken_as_resolved": "13%"}, "mean bond length": {"bar": "missed, with an error in a change of 2.7% among films, against a bar of 2% and 22% for predicting no change", "least_change_taken_as_resolved": "4%"}, "mean coordination number": {"bar": "missed, with an error in a change of 13% (15% among films), against a bar of 10% and 69% for predicting no change", "least_change_taken_as_resolved": "17%"}}, "failed": {"Tauc gap, between like materials": "an error in a change of 29%, against a bar of 9% and 24% for predicting no change"}}, "remarks": ["Tauc's line is fitted to the cells' mean r²SCAN spectrum of independent electrons, raised by that much, where α is 100,000 to 400,000 cm⁻¹."], "density_g_per_cm3": {"mean": 5.183, "standard_error": 0.024, "cells": 6}, "youngs_modulus_gpa": {"mean": 20.879, "standard_error": 1.468, "cells": 6}, "refractive_index": {"mean": 3.584, "standard_error": 0.063, "cells": 4}, "static_dielectric_constant": {"mean": 25.747, "standard_error": 0.913, "cells": 3}, "tauc_gap_ev": {"mean": 1.006, "standard_error": 0.111, "cells": 4}, "mean_coordination": {"mean": 2.677, "standard_error": 0.027, "cells": 6}, "mean_bond_length_angstrom": {"mean": 2.629, "standard_error": 0.002, "cells": 6}, "formation_energy_ev_per_atom": {"mean": -0.143, "standard_error": 0.005, "cells": 6}, "reuss_lower_bound_on_youngs_modulus_gpa": 18.888, "neighbours": {"Ge": {"Sb": {"number": 0.315, "median_distance_angstrom": 2.709}, "Se": {"number": 3.463, "median_distance_angstrom": 2.391}}, "Sb": {"Ge": {"number": 0.073, "median_distance_angstrom": 2.709}, "Sb": {"number": 1.068, "median_distance_angstrom": 2.933}, "Se": {"number": 2.026, "median_distance_angstrom": 2.64}}, "Se": {"Ge": {"number": 0.599, "median_distance_angstrom": 2.391}, "Sb": {"number": 1.519, "median_distance_angstrom": 2.64}}}, "spectrum": {"note": "Near and below the gap it includes the defect states that so fast a quench leaves.", "photon_energy_ev": [0.5, 1.0, 1.5, 2.0, 2.5, 3.0, 3.5, 4.0], "epsilon_2": [16.913, 0.916, 3.999, 8.014, 11.254, 13.44, 13.772, 13.407]}, "notes_on_the_results": {"remarks": ["Cell 1 gave no response to a field. The electrons didn't reach self-consistency.", "HSE06's highest filled and lowest empty levels at Γ, which may be a defect's, lie 0.91, 1.14, 1.07, 0.99 eV apart in the cells. It puts the six levels on each side of the gap 0.35 eV further apart, on average, than r²SCAN does.", "The cells' own indices are 3.749, 3.477, 3.601, 3.501, and those cells' mean density is 5.191 g/cm³."]}, "run_times": ["melt and quench on a learned NEP in LAMMPS, and an anneal on PET-MAD-S 1.6, 6 runs (98 to 102 atoms): 988 to 1,044 s each on 4 vCPUs (AMD EPYC).", "r²SCAN+rVV10 relaxation in VASP, 6 runs (98 to 102 atoms): 474 to 1,891 s each on 16 vCPUs (AMD EPYC, Intel Xeon).", "r²SCAN response to a field in VASP, with no result: 7,667 s on 16 vCPUs (AMD EPYC).", "r²SCAN+rVV10 elastic constants in VASP, 6 runs (98 to 102 atoms): 730 to 1,731 s each on 16 vCPUs (AMD EPYC).", "HSE06 levels in VASP, 4 runs (98 to 102 atoms): 159 to 324 s each on 16 vCPUs (AMD EPYC, Intel Xeon).", "r²SCAN optical spectrum in VASP, 4 runs (98 to 102 atoms): 575 to 802 s each on 16 vCPUs (AMD EPYC, Intel Xeon).", "r²SCAN response to a field in VASP, 3 runs (98 to 102 atoms): 1,216 to 3,899 s each on 16 vCPUs (AMD EPYC, Intel Xeon).", "r²SCAN+rVV10 force constants in VASP, 3 runs (98 to 102 atoms): 572 to 1,058 s each on 16 vCPUs (AMD EPYC)."]}